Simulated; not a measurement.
{"formula": "ZnSe", "space_group": "R3m", "property": "elastic stiffness", "method": {"name": "r²SCAN, from the stresses under strains of about 1% with the atoms relaxed, at 0 K", "program": "dft", "known_error": "In our tests of r²SCAN on semiconductors and insulators without moments, the bulk modulus was typically 6% from the measured one (167 crystals), and the shear modulus 4%, mostly too high (57)."}, "notes": ["The constants are the independent ones, in Voigt's notation, with x along a and y in the plane of a and b.", "The first three moduli are a polycrystal's, as Hill's means of Reuss's and Voigt's bounds, and they give the sound speeds and the Debye temperature. The hydrostatic bulk modulus is a single crystal's, in the limit of zero pressure. The minimum conductivity is Cahill's estimate of what vibrations alone would carry in the same solid fully disordered, at high temperature, and isn't the crystal's.", "An elastically stable crystal can still have unstable vibrations.", "The remaining notes are on the crystal's structure and ground state.", "The gap in r²SCAN is typically 20 to 30% too narrow, by our tests."], "values": {"bulk_modulus_GPa": 65.0, "shear_modulus_GPa": 29.6, "young_modulus_GPa": 77.1, "poisson_ratio": 0.3, "elastically_stable": true, "elastic_constants_GPa": {"C11": 107, "C12": 48.9, "C13": 36.8, "C33": 125, "C44": 24.9, "C14": 2.0}, "density_g_per_cm3": 5.27, "hydrostatic_bulk_modulus_GPa": 65.0, "bulk_modulus_bounds_GPa": [65.0, 65.0], "shear_modulus_bounds_GPa": [29.0, 30.3], "universal_anisotropy_index": 0.22, "bulk_over_shear_modulus": 2.19, "young_moduli_along_x_y_z_GPa": [81.0, 81.0, 108], "linear_compressibilities_along_x_y_z_per_TPa": [5.25, 5.25, 4.89], "longitudinal_sound_speed_km_per_s": 4.45, "transverse_sound_speed_km_per_s": 2.37, "mean_sound_speed_km_per_s": 2.65, "debye_temperature_K": 278, "minimum_lattice_thermal_conductivity_W_per_m_K": 0.64}, "measured": ["Measured on ZnSe (F-43m): Debye temperature 271 K (calorimetric, low-temperature heat capacity).", "Measured on ZnSe (F-43m): Debye temperature 271 K (calorimetric, extrapolated to 0 K).", "Measured on ZnSe (F-43m): Debye temperature 278.5 K (from elastic constants, ultrasonic elastic constants at low temperature).", "Measured on ZnSe (zinc blende, F-43m): Poisson's ratio 0.28.", "Measured on ZnSe (sphalerite, F-43m): Poisson's ratio 0.28 (CVD material).", "Measured on ZnSe (F-43m): Young's modulus 70.97 GPa.", "Measured on ZnSe (F-43m): Young's modulus 66 GPa (single crystal).", "Measured on ZnSe (F-43m): Young's modulus 69 GPa.", "Measured on ZnSe (F-43m): bulk modulus 62.5 GPa.", "Measured on ZnSe (zincblende, F-43m): bulk modulus 62 GPa (ultrasonic).", "Measured on ZnSe (zincblende, F-43m): density 5.27 g/cm³.", "Measured on ZnSe (F-43m): density 5.27 g/cm³ (Irtran 4).", "Measured on ZnSe (F-43m): longitudinal speed of sound 4.58 km/s.", "Measured on ZnSe (F-43m): longitudinal speed of sound 4.37 km/s.", "Measured on ZnSe (F-43m): shear modulus 29 GPa (polycrystal, 298 K).", "Measured on ZnSe (F-43m): shear modulus 29.1 GPa.", "Measured on ZnSe (F-43m): transverse speed of sound 2.46 km/s."], "structure": {"cell": {"a": 4.001, "c": 49.239}, "sites": [["Zn", "3a", 0, 0, 0], ["Zn", "3a", 0, 0, 0.1334], ["Zn", "3a", 0, 0, 0.2668], ["Zn", "3a", 0, 0, 0.4001], ["Zn", "3a", 0, 0, 0.5335], ["Se", "3a", 0, 0, 0.0499], ["Se", "3a", 0, 0, 0.1833], ["Se", "3a", 0, 0, 0.3166], ["Se", "3a", 0, 0, 0.45], ["Se", "3a", 0, 0, 0.5834]], "relaxed_in": "r²SCAN", "starting_structure": "a calculated one from the Alexandria database"}, "ground_state": {"method": "r²SCAN", "program": "dft", "energy_above_hull_meV_per_atom": 0, "magnetic_order": "none"}, "run_times": {"this_property": ["r²SCAN relaxation in a fixed cell for the elastic constants, 4 runs (10 atoms, 100 k-points): from 11 s to 28 s (both of those: 3 steps) on 16 vCPUs, summing to 83 s."]}}